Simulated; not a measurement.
{"formula": "Ca2TiO4", "space_group": "Pnma", "property": "point defect", "of": {"defect": "Li on Ca's site", "site": ["Ca", "4a", 0, 0, 0]}, "method": {"name": "DD-RSH-CAM supercell at one k-point, with the atoms held where r²SCAN left them after a search in PBEsol, and corrected for its size", "program": "VASP 6.6.1, with our DFT code for the band gap and the permittivities, and pydefect 0.10.1 for the correction", "known_error": "Four deep acceptors' levels were 0.4 to 1.2 eV deeper than measured."}, "notes": ["VASP then ran DD-RSH-CAM on four of the defect's structures and on the perfect cell, with the atoms held. Those are the states that were stable in r²SCAN or might become so, and the hybrid hasn't tested any other charge. The valence-band top is the perfect cell's highest level, moved by r²SCAN's step from its k-point to the true top, and the gap of 7.7 eV is DD-RSH-CAM's by our DFT code. DD-RSH-CAM's share of exact exchange falls from 100% at short range to 31% at long range, which is the inverse of the crystal's electronic permittivity, and is half way between at 0.3 Å. Where a band edge is made of d levels whose shell isn't full, DD-RSH-CAM's gap can be far too wide: by 1 to 3 eV in the monoxides from MnO to NiO (Liu et al., 2020, J. Phys.: Condens. Matter 32, 015502). In our tests it is 0.7 eV too wide in TiO₂, whose shell is empty, and in LiCoO₂, whose cobalt has no moment, it is 6.5 eV where HSE06 gives 4.2.", "This Li has no valence electron left to give once the defect's charge is −1, so at +1 the further holes are on the host's atoms. Only the nearest neighbours are listed, so longer bonds may be left out.", "The remaining notes are on the crystal's structure and ground state.", "In a wide-gap oxide of Ti, V, Nb, Ta, Mo or W, the gap in r²SCAN is typically 0 to 15% below the measured edge of absorption, by our tests."], "caution": "Some of these results are doubtful; see the notes after them.", "values": {"host_band_gap_eV": 7.65, "stable_charges": [1, 0, -1], "further_charges_may_be_stable": true, "transition_levels": [{"charges": "+1/0", "above_valence_band_eV": 1.15, "below_conduction_band_eV": 6.5}, {"charges": "0/-1", "above_valence_band_eV": 2.47, "below_conduction_band_eV": 5.18}]}, "structure": {"cell": {"a": 11.356, "b": 6.754, "c": 5.39}, "sites": [["Ca", "4a", 0, 0, 0], ["Ca", "4c", 0.2223, 0.25, 0.4929], ["Ti", "4c", 0.4038, 0.25, 0.9351], ["O", "4c", 0.0479, 0.25, 0.7152], ["O", "4c", 0.4071, 0.25, 0.2755], ["O", "8d", 0.1633, 0.5397, 0.2802]], "relaxed_in": "r²SCAN", "starting_structure": "a guess, made by putting other elements into another crystal's structure, and relaxing or resizing it with learned potentials"}, "ground_state": {"method": "r²SCAN", "program": "our DFT code", "energy_above_hull_meV_per_atom": 0, "magnetic_order": "none"}, "notes_on_the_results": {"notes": ["Charges from +3 to −1 were calculated, in a supercell of 112 atoms whose images lie 12.7 Å apart. There, at one mean-value k-point, away from Γ, VASP relaxed 17 defect structures with PBEsol, and then, with r²SCAN, the best at each charge that the defect held. A relaxation stops, often at its first step in the second functional, once it is predicted to gain under 4 meV more in the first or 8 meV in the second, and that gain is counted. One that runs out of steps may have up to 50 meV left. The size correction (after Kumagai and Oba) uses a static permittivity of 8.2 to 8.6 by axis. Of two sites it is on the one that is lowest at a charge of −1, by 0.50 eV in PBEsol. Its other charges were started only there, and on another site its levels may differ.", "As the Fermi level rises through the gap, the defect's charge goes from +1 to 0, then −1. (+1/0) lies 1.15 eV above the valence-band top and 6.50 eV below the conduction-band bottom. (0/−1) lies 2.47 eV above the valence-band top and 5.18 eV below the conduction-band bottom.", "Counting from the valence-band top, the study from r²SCAN's energies, in HSE06's gap of 5.8 eV, has (0/−1) at 1.45 eV. That puts (0/−1) 4.38 eV below HSE06's conduction-band bottom. That study's energy at a charge of 0 isn't plain r²SCAN's, whose self-interaction tends to spread a carrier. The trapped hole's energy is taken from its orbital, as calculated in the same structure without that carrier.", "At a charge of −1, it has 3 O at 2.04 to 2.09 Å, where Ca had 6 O at 2.33 to 2.41 Å (of which 3 O are now 2.68 to 2.96 Å away), and lies 0.5 Å off the site. At a charge of 0, with one unpaired electron and 75% of the atoms' spin on one O, it has 4 O at 2.03 to 2.44 Å, where Ca had 6 O at 2.33 to 2.41 Å (of which 2 O are now 2.56 to 2.93 Å away), and lies 0.4 Å off the site. At a charge of +1, it has 5 O at 1.88 to 2.49 Å, where Ca had 6 O at 2.33 to 2.41 Å (of which 1 O is now 3.57 Å away), and lies 0.6 Å off the site, and one O atom has moved 1.4 Å towards the defect's site, and two O have formed a bond of 1.52 Å.", "At a charge of 0, DD-RSH-CAM leaves a force of 2.0 eV/Å, net of any in the perfect cell, on an atom, so that state might gain up to some tenths of an eV by relaxing. With self-interaction taken out, the study in r²SCAN traps a hole 1.45 eV from the valence-band top, at a charge of 0. Methods can differ by half an eV or more on such a carrier, even on one structure.", "No starting structure put a second hole into the first one's distortion, so a state with two may lie lower than any here, which would deepen its level or add one.", "In the study in r²SCAN, the last hole at a charge of +1 is bound hardly more deeply, if at all, than one that traps itself in the perfect crystal, which gains 0.49 eV with its self-interaction avoided. So it may belong or pass to the host, and that charge may not be stable."]}, "run_times": {"this_property": ["Our DFT code, r²SCAN DFPT permittivity and Born charges with their ground state (28 atoms, 24 k-points, further k-points of its own for the field's response): 18 s on 16 vCPUs (AMD EPYC).", "Our DFT code, RPA@r²SCAN dielectric matrix at one q-point with its ground state (28 atoms, 2 k-points, 1,725 empty bands, 150 eV screening cutoff): 77 s on 16 vCPUs (AMD EPYC).", "Our DFT code, DD-RSH-CAM single point (28 atoms, 18 k-points): 93 s on 16 vCPUs (AMD EPYC).", "Our DFT code, r²SCAN single point (28 atoms, 24 k-points): 15 s on 4 vCPUs (AMD EPYC).", "Our DFT code, HSE06 single point (28 atoms, 18 k-points): 84 s on 16 vCPUs (AMD EPYC).", "Our DFT code, r²SCAN single point with band energies (28 atoms, 64 k-points, bands at 4 k-points): 12 s on 16 vCPUs (AMD EPYC).", "Our DFT code, r²SCAN DFPT Γ-point phonons, permittivity and Born charges with their ground state (28 atoms, 24 k-points, further k-points of its own for the field's response): 58 s on 16 vCPUs (AMD EPYC).", "pydefect, finite-size charge corrections, 30 runs: 2 to 4 s each on 4 vCPUs, summing to 79 s.", "Its runs, timed or not, include those on the perfect crystal, and the semilocal search for the defect's structures."]}}